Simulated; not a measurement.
{"material": "amorphous SiO₂/largely crystalline HfO₂ with an oxide layer of 50% Sn and 50% Sr", "family": "dipole layers between amorphous silica and largely crystalline hafnia", "design": {"dopant": "Sr", "codopant": "Sn", "share": 50}, "added_cations_1e14_per_cm2": {"Sn": 3.63, "Sr": 3.63}, "method": "Learned potentials made this structure. NEP89 quenched the two films, and PET-MAD relaxed them, and then, with every mass set to 25 u, melted the middle of the stack at 5000 K, held it at 3200 K for 4.5 ps, cooled it to 1400 K in 9 ps and then to 100 K, and relaxed it. r²SCAN at 500 eV (PAW, Γ point, dipole correction) then relaxed it for up to 12 steps, towards 0.12 eV/Å. Atoms tagged 0 stayed where the potentials put them, and those tagged 2 moved as one body. The undoped stacks' and crystalline oxides' values were calculated beforehand in the DFT code, with the same PAW files. A threshold shift is the vacuum step of a blank, which is the same stack with a layer of HfO₂, less this stack's.", "check_against_measurements": "This method missed its check: for six elements, differences between mean shifts were 0.32 V off, where 0.25 was allowed and predicting no change gives 0.44. That supports a large change's direction, and not its size. The other quantities are unchecked. No measured shift was compared for Sn. Measured with Sr alone, in other stacks: the most negative of five caps of unknown dose (Kirsch et al., Applied Physics Letters, 2008), whose shifts were 0.25 to 0.6 V in size (Sivasubramani et al., VLSI Symposium 2007).", "limits": "There is no silicon channel, gate metal or fixed charge, and the layer was put at the interface by hand. The potentials have no explicit long-range electrostatics. PET-MAD's energies favour large dipoles more than r²SCAN's do, so it probably exaggerates differences between layers. The slab's free faces can set its gap. The melt's height is fixed by an assumed volume for each oxide, which the added thickness mostly repeats.", "note": "This is one small glass. Its step scatters from glass to glass by 0.6 to 1.2 V, depending on the layer, so only the mean of many is a prediction. A state's shares are as the DFT code divides it among the atoms, and another division would give other shares.", "zero_of_the_shifts": "The blank only adds HfO₂ to HfO₂, which should shift nothing, yet its vacuum step lies 0.26 ± 0.05 V from that of the stack with no layer, for an unknown cause. So the zero of these shifts is unsure by about that much, and those from the blank were mostly more negative than the measured ones.", "threshold_shift_of_all_cells_V": {"mean": -0.624, "standard_error": 0.077, "cells": 123, "mean_from_the_stack_with_no_layer": -0.378}, "r2SCAN": {"vacuum_step_hafnia_less_silica_eV": -1.487, "slab_gap_eV": 2.395, "highest_filled_state_shares": {"O": 0.95, "Si": 0.03, "Hf": 0.0, "Sr": 0.02, "Sn": 0.0}, "lowest_empty_state_shares": {"O": 0.58, "Si": 0.01, "Hf": 0.05, "Sr": 0.02, "Sn": 0.34}, "threshold_shift_V": -0.006, "largest_force_left_eV_per_angstrom": 0.434, "dopants": {"Sn": {"effective_coordination_number": 4.83, "oxygen_bond_angstrom": 2.017, "share_of_its_oxygens_on_Si": 0.17, "share_of_its_oxygens_on_Hf": 0.78}, "Sr": {"effective_coordination_number": 4.96, "oxygen_bond_angstrom": 2.476, "share_of_its_oxygens_on_Si": 0.37, "share_of_its_oxygens_on_Hf": 0.58}}, "Si_O_Si_bridges": 45, "oxygens_on_one_Si": 6, "O_O_bonds": 0}, "HSE06_on_that_structure": {"vacuum_step_hafnia_less_silica_eV": -1.566, "slab_gap_eV": 3.513}, "structure_from_the_learned_potentials": {"cell_angstrom": [10.5, 10.5, 29.0], "elements": "O Si Si O O Si Si O O Si O O Si O O O O O Si O O O O O O O O O Si O O Si O O O Si Si O O O Si O O O Si O O Si O O Si Si Si O Si O O O O Si O O Si Si Si O Si Si O O O O Hf Hf O Hf Hf O O O Hf Hf O O O O O O O O O O Hf O O O Hf Hf Hf O O O O O O Hf O Hf O O O O O O O O O Hf Hf Hf O O O Hf O O O Hf O O Hf Hf Hf O O Hf O O Hf O O Hf O Hf Sr Sn Sr O O Sn O O O O O Sn O O Sn Sr O O O Sr", "tags": "10001011111010010011000010101010111011110000100001011100011010100010011012111211221212221212222112122111222112121122222121111112121121222211112211111111111111111111", "positions_angstrom": [[10.237, 0.134, 9.764], [2.773, 7.508, 5.966], [5.548, 6.995, 6.77], [3.584, 1.217, 7.711], [2.812, 0.972, 10.169], [3.217, 6.475, 8.476], [10.323, 5.135, 10.492], [3.136, 5.168, 12.143], [4.896, 10.068, 9.586], [6.345, 9.912, 10.359], [7.97, 2.228, 9.591], [2.497, 7.604, 7.565], [2.636, 1.064, 11.807], [8.548, 8.969, 5.808], [0.393, 4.509, 6.544], [9.773, 9.299, 12.032], [6.854, 7.806, 7.282], [10.115, 5.268, 8.907], [4.112, 0.952, 9.228], [6.434, 8.582, 11.231], [9.142, 8.653, 8.378], [6.147, 5.694, 6.008], [2.276, 0.732, 5.578], [8.913, 0.657, 7.345], [1.056, 4.111, 10.745], [10.33, 0.14, 5.2], [1.095, 0.686, 12.084], [8.212, 4.478, 7.252], [10.214, 0.177, 11.42], [4.796, 1.503, 5.428], [8.833, 4.995, 11.179], [2.027, 4.667, 6.498], [2.835, 6.731, 10.005], [9.181, 1.392, 11.788], [5.192, 2.114, 9.651], [0.05, 9.358, 8.798], [5.204, 3.71, 9.423], [3.628, 0.242, 12.697], [6.626, 0.634, 11.455], [2.367, 7.704, 12.278], [6.69, 4.342, 6.709], [7.545, 0.778, 5.084], [4.416, 7.71, 5.813], [2.776, 3.269, 6.088], [7.749, 1.778, 11.209], [5.593, 3.934, 7.851], [2.401, 5.958, 5.53], [9.656, 5.201, 7.36], [9.346, 6.672, 6.749], [7.278, 3.066, 12.069], [8.824, 0.057, 5.813], [2.646, 3.978, 11.18], [1.631, 7.468, 10.813], [1.066, 8.53, 9.772], [1.202, 10.078, 5.906], [2.55, 5.073, 7.986], [4.798, 6.534, 8.13], [0.328, 6.531, 11.165], [3.705, 4.078, 9.941], [6.364, 1.635, 5.841], [6.286, 4.598, 10.255], [6.475, 1.238, 7.424], [7.264, 4.576, 11.545], [3.366, 1.736, 6.195], [7.773, 1.135, 8.407], [0.888, 9.844, 7.496], [2.81, 6.347, 13.152], [8.456, 7.984, 7.074], [6.737, 3.186, 5.596], [3.571, 3.392, 15.374], [7.441, 10.261, 9.234], [1.851, 8.677, 5.312], [4.503, 3.169, 19.843], [4.568, 2.194, 23.49], [1.547, 6.578, 16.871], [8.098, 2.952, 19.809], [0.868, 8.596, 19.862], [2.816, 1.045, 23.914], [4.385, 7.013, 18.624], [6.788, 4.042, 15.047], [2.814, 10.111, 22.386], [6.32, 10.109, 22.385], [1.163, 9.777, 18.252], [4.567, 3.446, 21.908], [1.823, 6.947, 19.573], [6.319, 8.737, 23.855], [9.818, 8.736, 23.866], [8.078, 8.698, 21.903], [7.842, 4.106, 18.083], [2.815, 6.298, 23.915], [6.355, 9.905, 20.078], [4.567, 0.722, 22.099], [9.815, 4.856, 22.391], [8.067, 5.974, 22.095], [6.318, 1.044, 23.913], [2.828, 9.628, 20.282], [8.168, 8.662, 19.688], [4.567, 7.444, 23.487], [2.706, 5.768, 18.367], [1.059, 8.698, 21.903], [8.07, 3.448, 21.906], [9.753, 9.972, 20.25], [9.004, 9.291, 17.822], [6.271, 4.66, 20.196], [1.066, 0.725, 22.098], [2.814, 4.857, 22.393], [4.566, 5.971, 22.1], [1.115, 3.195, 19.778], [9.49, 7.764, 15.122], [6.319, 3.486, 23.861], [4.401, 9.915, 18.281], [8.069, 0.725, 22.095], [6.8, 7.714, 14.623], [9.672, 7.433, 19.894], [1.066, 3.447, 21.911], [2.813, 8.737, 23.855], [6.317, 6.296, 23.914], [8.069, 2.192, 23.488], [6.317, 4.858, 22.39], [6.122, 5.897, 18.546], [4.568, 8.696, 21.903], [1.302, 4.297, 18.133], [9.978, 2.012, 19.703], [5.043, 3.498, 16.478], [6.59, 9.757, 16.795], [6.187, 2.103, 19.856], [6.541, 2.067, 16.573], [8.069, 7.444, 23.486], [6.497, 7.412, 19.879], [9.813, 3.484, 23.864], [9.965, 0.656, 18.148], [4.747, 8.619, 19.807], [1.064, 7.445, 23.487], [2.84, 4.579, 20.246], [9.814, 6.292, 23.915], [9.817, 10.106, 22.388], [9.817, 1.041, 23.916], [1.065, 5.973, 22.099], [6.126, 0.73, 18.095], [9.805, 4.401, 20.27], [8.045, 1.208, 18.589], [7.868, 8.376, 16.31], [2.817, 3.487, 23.866], [1.066, 2.191, 23.493], [1.317, 2.997, 15.823], [5.997, 5.893, 14.536], [9.799, 5.719, 18.339], [1.337, 1.735, 17.936], [4.177, 6.711, 13.954], [0.306, 6.38, 15.394], [5.449, 5.618, 16.449], [9.599, 1.823, 16.394], [4.475, 4.455, 18.262], [2.781, 2.674, 12.087], [1.525, 5.824, 13.996], [2.785, 0.536, 18.649], [9.808, 4.661, 15.823], [4.355, 1.944, 17.947], [8.222, 3.254, 16.241], [4.949, 9.022, 13.138], [2.824, 1.965, 20.11], [7.666, 6.943, 17.625], [6.775, 5.638, 12.662], [8.402, 7.62, 12.411]]}, "structure_after_r2SCAN": {"cell_angstrom": [10.5, 10.5, 29.0], "elements": "O Si Si O O Si Si O O Si O O Si O O O O O Si O O O O O O O O O Si O O Si O O O Si Si O O O Si O O O Si O O Si O O Si Si Si O Si O O O O Si O O Si Si Si O Si Si O O O O Hf Hf O Hf Hf O O O Hf Hf O O O O O O O O O O Hf O O O Hf Hf Hf O O O O O O Hf O Hf O O O O O O O O O Hf Hf Hf O O O Hf O O O Hf O O Hf Hf Hf O O Hf O O Hf O O Hf O Hf Sr Sn Sr O O Sn O O O O O Sn O O Sn Sr O O O Sr", "tags": "10001011111010010011000010101010111011110000100001011100011010100010011012111211221212221212222112122111222112121122222121111112121121222211112211111111111111111111", "positions_angstrom": [[10.239, 0.121, 9.777], [2.773, 7.508, 5.966], [5.548, 6.995, 6.77], [3.584, 1.217, 7.711], [2.783, 0.99, 10.172], [3.217, 6.475, 8.476], [10.421, 5.105, 10.466], [3.108, 5.251, 12.243], [4.84, 10.061, 9.525], [6.26, 9.924, 10.329], [8.013, 2.165, 9.647], [2.497, 7.604, 7.565], [2.586, 1.169, 11.792], [8.548, 8.969, 5.808], [0.393, 4.509, 6.544], [10.278, 9.163, 11.99], [6.854, 7.806, 7.282], [10.115, 5.268, 8.907], [4.076, 0.966, 9.225], [6.424, 8.651, 11.256], [9.142, 8.653, 8.378], [6.147, 5.694, 6.008], [2.276, 0.732, 5.578], [8.913, 0.657, 7.345], [1.194, 4.14, 10.695], [10.33, 0.14, 5.2], [0.998, 1.027, 12.001], [8.212, 4.478, 7.252], [10.294, 0.131, 11.429], [4.796, 1.503, 5.428], [9.007, 4.776, 11.186], [2.027, 4.667, 6.498], [2.81, 6.728, 10.005], [8.962, 0.958, 11.886], [5.143, 2.134, 9.64], [0.05, 9.358, 8.798], [5.265, 3.723, 9.425], [3.46, 0.27, 12.723], [6.418, 0.69, 11.42], [2.329, 7.8, 12.231], [6.69, 4.342, 6.709], [7.545, 0.778, 5.084], [4.416, 7.71, 5.813], [2.776, 3.269, 6.088], [7.7, 1.68, 11.236], [5.593, 3.934, 7.851], [2.401, 5.958, 5.53], [9.656, 5.201, 7.36], [9.346, 6.672, 6.749], [7.37, 3.01, 12.104], [8.824, 0.057, 5.813], [2.758, 4.078, 11.204], [1.605, 7.505, 10.798], [1.076, 8.485, 9.672], [1.202, 10.078, 5.906], [2.55, 5.073, 7.986], [4.798, 6.534, 8.13], [0.329, 6.524, 11.148], [3.847, 4.245, 10.004], [6.364, 1.635, 5.841], [6.466, 4.498, 10.191], [6.475, 1.238, 7.424], [7.421, 4.5, 11.492], [3.366, 1.736, 6.195], [7.773, 1.135, 8.407], [0.888, 9.844, 7.496], [2.907, 6.556, 13.127], [8.456, 7.984, 7.074], [6.737, 3.186, 5.596], [3.485, 3.653, 15.058], [7.409, 10.268, 9.249], [1.851, 8.677, 5.312], [4.402, 3.44, 19.479], [4.44, 2.486, 23.106], [1.206, 7.142, 17.014], [7.923, 3.214, 19.462], [0.816, 8.834, 19.454], [2.689, 1.338, 23.53], [4.363, 7.294, 18.037], [6.705, 4.2, 14.671], [2.687, 10.403, 22.002], [6.192, 10.402, 22.001], [1.042, 10.083, 17.888], [4.44, 3.739, 21.524], [2.335, 7.547, 19.488], [6.192, 9.029, 23.471], [9.69, 9.028, 23.482], [7.951, 8.991, 21.519], [7.697, 4.373, 17.721], [2.687, 6.59, 23.531], [6.233, 10.111, 19.596], [4.44, 1.014, 21.715], [9.687, 5.148, 22.007], [7.939, 6.267, 21.711], [6.191, 1.337, 23.529], [2.698, 10.069, 19.923], [8.028, 8.851, 19.343], [4.439, 7.736, 23.103], [2.644, 6.134, 18.181], [0.931, 8.99, 21.519], [7.942, 3.741, 21.522], [9.67, 10.219, 19.87], [8.811, 9.638, 17.528], [6.162, 4.882, 19.826], [0.939, 1.018, 21.714], [2.686, 5.15, 22.009], [4.438, 6.264, 21.716], [0.979, 3.495, 19.405], [9.55, 8.184, 14.91], [6.191, 3.778, 23.477], [4.243, 10.147, 17.887], [7.942, 1.017, 21.71], [6.949, 7.855, 14.325], [9.66, 7.694, 19.483], [0.938, 3.739, 21.527], [2.685, 9.03, 23.47], [6.189, 6.589, 23.529], [7.942, 2.484, 23.104], [6.189, 5.151, 22.006], [6.043, 6.154, 18.184], [4.44, 8.989, 21.519], [1.231, 4.657, 17.789], [9.835, 2.317, 19.401], [4.956, 3.743, 16.144], [6.439, 10.039, 16.204], [6.038, 2.332, 19.49], [6.448, 2.303, 16.244], [7.941, 7.736, 23.102], [6.31, 7.624, 19.584], [9.685, 3.776, 23.48], [9.836, 0.947, 17.895], [4.507, 8.8, 19.394], [0.936, 7.738, 23.103], [2.701, 4.925, 19.893], [9.686, 6.585, 23.531], [9.69, 10.398, 22.004], [9.689, 1.333, 23.532], [0.937, 6.265, 21.715], [6.013, 0.911, 17.71], [9.675, 4.698, 19.902], [7.911, 1.494, 18.247], [7.844, 8.689, 16.002], [2.689, 3.779, 23.482], [0.938, 2.484, 23.109], [1.202, 3.359, 15.522], [6.077, 6.091, 14.227], [9.612, 5.939, 17.976], [1.2, 2.059, 17.655], [4.339, 6.999, 13.733], [0.306, 6.788, 15.292], [5.54, 5.816, 16.127], [9.519, 2.168, 16.131], [4.32, 4.747, 17.902], [2.923, 2.743, 12.052], [1.788, 6.133, 14.243], [2.675, 0.851, 18.289], [9.716, 5.07, 15.505], [4.254, 2.179, 17.592], [8.105, 3.502, 15.899], [5.162, 9.496, 13.328], [2.705, 2.319, 19.742], [7.589, 7.317, 17.391], [6.962, 5.712, 12.447], [8.497, 7.756, 12.205]]}, "run_times": ["melt and quench of 2 cells with the learned potential PET-MAD, 64 runs (164 atoms): 2,154 to 6,388 s each on 4 vCPUs (AMD EPYC, Intel Xeon).", "r²SCAN relaxation, 127 runs (164 atoms): 113 to 1,072 s each on 16 vCPUs (AMD EPYC, Intel Xeon).", "HSE06 single point, 3 runs (164 atoms): 432 to 1,224 s each on 16 vCPUs (AMD EPYC, Intel Xeon)."]}